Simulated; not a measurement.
{"formula": "C6H4N4O3Zn", "space_group": "P2_1/c", "property": "point defect", "of": {"defect": "Zn vacancy"}, "method": {"name": "r²SCAN+rVV10 supercell at one k-point, searched from several starting structures in PBEsol, corrected for its size, and set against HSE06's band edges", "program": "VASP 6.6.1, with our DFT code for the band edges and the permittivity, and pydefect 0.10.1 for the correction"}, "notes": ["Charges from +2 to −4 were calculated, in a supercell of 144 atoms whose images lie 10.0 Å apart. There, at one mean-value k-point, away from Γ, VASP relaxed 53 defect structures with PBEsol, and then, with r²SCAN+rVV10, the best at each charge that the defect held. A relaxation stops, often at its first step in the second functional, once it is predicted to gain under 4 meV more in the first or 8 meV in the second, and that gain is counted. One that runs out of steps may have up to 50 meV left. The size correction (after Kumagai and Oba) uses a static permittivity of 3.8 to 5.2 by axis.", "Only the nearest neighbours are listed, so longer bonds may be left out.", "The remaining notes are on the crystal's structure and ground state.", "r²SCAN makes azides too stable beside N₂. So an azide can seem stable though the real one would release energy by giving off N₂.", "The gap in r²SCAN+rVV10 is typically 20 to 30% too narrow, by our tests."], "caution": "Some of these results are doubtful; see the notes after them.", "structure": {"cell": {"a": 8.023, "b": 6.039, "c": 15.501, "beta": 99.05}, "sites": [["Zn", "4e", 0.0827, 0.0982, 0.2287], ["C", "4e", 0.1175, 0.6396, 0.9123], ["C", "4e", 0.1983, 0.7058, 0.5627], ["C", "4e", 0.2103, 0.6235, 0.0042], ["C", "4e", 0.3161, 0.0552, 0.5295], ["C", "4e", 0.397, 0.6174, 0.1684], ["C", "4e", 0.41, 0.0563, 0.6126], ["O", "4e", 0.0068, 0.7109, 0.3964], ["O", "4e", 0.1616, 0.5051, 0.8585], ["O", "4e", 0.2884, 0.5469, 0.699], ["N", "4e", 0.1285, 0.0899, 0.7757], ["N", "4e", 0.2472, 0.0575, 0.8327], ["N", "4e", 0.291, 0.7124, 0.6431], ["N", "4e", 0.3609, 0.022, 0.8852], ["H", "4e", 0.1207, 0.56, 0.5482], ["H", "4e", 0.3265, 0.1884, 0.484], ["H", "4e", 0.4689, 0.63, 0.2333], ["H", "4e", 0.4964, 0.1898, 0.634]], "relaxed_in": "r²SCAN+rVV10", "starting_structure": "a measured one from the Crystallography Open Database"}, "values": {"stable_charges": null, "transition_levels": null, "formation_energy_with_fermi_level_at_valence_band_top_eV": null, "formation_energy_with_fermi_level_in_mid_gap_eV": null}, "ground_state": {"method": "r²SCAN+rVV10", "program": "our DFT code", "energy_above_hull_meV_per_atom": 365, "magnetic_order": "none"}, "notes_on_the_results": {"notes": ["The band edges are HSE06's, by our DFT code, 4.2 eV apart. Aligned by the mean electrostatic potential, HSE06's valence-band top lies 0.56 eV below r²SCAN+rVV10's, and its conduction-band bottom 0.41 eV above r²SCAN+rVV10's, whose gap is 3.26 eV with the supercell's settings. Unless it is said below, a deep level stays put while those edges move, so its depth changes by that edge's shift.", "The defect's levels aren't settled, since at a charge of +1 a run didn't finish or didn't settle.", "The study goes on without counting those runs of the defect, so none of the numbers below is settled. As the Fermi level rises through the gap, the defect's charge goes from +1 to 0. (+1/0) lies 0.16 eV above the valence-band top and 4.07 eV below the conduction-band bottom. At a charge of +1 the hole has a wide orbital made of the band's own states, so that hole's energy is counted from the valence-band top, and moves with it from r²SCAN to HSE06.", "At a charge of 0, one N atom nearby moves 2.9 Å, into the empty site, and then has 1 N at 1.12 Å, while one other N atom moves 2.1 Å. At a charge of +1, with one unpaired electron and 43% of the atoms' spin on one O, one N atom nearby moves 3.0 Å, into the empty site, and then has 1 N at 1.11 Å, while one other N atom moves 2.1 Å.", "Formation energy, not settled: −0.86 eV with the Fermi level in mid-gap (−1.02 eV at the valence-band top and −0.86 eV at the conduction-band bottom), with a chemical potential, counted from the element at 0 K, of −1.25 eV for Zn, in equilibrium with elemental C, solid C₃H₆N₆, solid ZnCO₃ from the Materials Project and solid NH₄CH₂O₂N from the Materials Project. By these energies the crystal can't form from H₂, N₂ and O₂ at 1000 K and 1 bar (−0.71 eV for H, −1.03 eV for N and −1.10 eV for O), so, of the growths that its competing phases allow, the one that needs the least of those gases is taken, whether or not it is the best. Under the conditions that favour it least, it costs 0.31 eV more. Where the energy is below zero, the defect would form until it had moved the Fermi level. These energies put the crystal 365 meV per atom above its competing phases of other formulas, so it is taken as level with them, which narrows the chemical potentials' range or fixes them.", "At a charge of +1 the defect can capture an electron from the conduction-band bottom, which frees 4.07 eV. Its luminescence isn't settled, since its levels aren't, so these numbers are only for information. The atoms then move, by 2.5 amu^½ Å in mass-weighted distance, and give 0.33 eV to phonons, so the emission peaks at 3.74 eV. Of that relaxation, 0.14 eV is the correction for the cell's size, mostly for the ions' polarisation beyond it. The motion and its forces are only those within the cell. By the forces that set off that motion, the phonons' mean energy is 96 meV, and so the Huang–Rhys factor is 3.4. That makes the band 0.42 eV wide at half its height in the cold, and 0.43 eV at 300 K. The two states' parabolas cross 10.7 eV up, which is the classical barrier to capture without light. Any error in HSE06's gap passes into these energies.", "At a charge of +2, +1 and 0 at least one starting structure didn't settle, or rearranged the whole cell, and is left out. At the higher charges, the vacancy's holes can bond the anions around it in many ways. So further starting structures brought those anions together, or moved one towards the empty site. The most promising new structures, if any, were also relaxed in r²SCAN+rVV10, and count where it finds them clearly lower. A still lower one isn't ruled out."], "on_the_method": {"known_error": "This sort of defect wasn't checked systematically, but donors' levels deeper than 0.1 eV were 0.4 eV from measured ones on average, and anion vacancies' 0.6 eV; formation energies were 0.5 eV off for Schottky and Frenkel pairs, nearly all in halides, and a like calculation of neutral oxygen vacancies was 0.8 eV off."}}, "run_times": {"this_property": ["Our DFT code, r²SCAN single point, 2 runs (72 atoms): 9 s (12 k-points) and 19 s (48 k-points) on 16 vCPUs (AMD EPYC).", "Our DFT code, r²SCAN single point with band energies, 4 runs (72 atoms): from 14 s (32 k-points, bands at 4 k-points) to 33 s (12 k-points, bands at 61 k-points) on 16 vCPUs (AMD EPYC), summing to 99 s.", "Our DFT code, HSE06 single point with band energies (72 atoms, 9 k-points, bands at 5 k-points): 7.0 min on 16 vCPUs (AMD EPYC).", "Our DFT code, r²SCAN DFPT Γ-point phonons, permittivity and Born charges with their ground state (72 atoms, 12 k-points, further k-points of its own for the field's response): 4.0 min on 16 vCPUs (AMD EPYC).", "pydefect, finite-size charge corrections, 37 runs: 2 to 4 s each on 4 vCPUs, summing to 1.8 min.", "Its runs, timed or not, include those on the perfect crystal, and any on an element, but not those behind its hull of competing phases."]}}